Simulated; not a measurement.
{"title": "First ligand exchange, on hydroxylated monoclinic HfO₂(-111), with 2.3 terminal OH, 2.3 bridging OH and 2.3 H₂O per nm²: MgCp₂ binds at O–H and loses Cp as CpH", "sort": "first ligand exchange", "process": "Steps of this sort occur in a precursor's half-cycle of atomic layer deposition. These molecules and this surface are one of many combinations that were calculated for comparison, and need not be a working process.", "equation": "O–H* + MgCp₂ → O–Mg(C₅H₅)* + CpH", "notation": "A star marks what is bound to the surface. Cp is cyclopentadienyl.", "surface": "hydroxylated monoclinic HfO₂(-111), with 2.3 terminal OH, 2.3 bridging OH and 2.3 H₂O per nm²", "molecules": ["MgCp₂, bis(cyclopentadienyl)magnesium", "CpH, cyclopentadiene"], "series": [{"series": "on several surfaces: MgCp₂ binds at X–H and loses Cp as CpH", "what_changes": "the surface", "here": "hydroxylated monoclinic HfO₂(-111), with 2.3 terminal OH, 2.3 bridging OH and 2.3 H₂O per nm²"}], "method": {"slab": "The slab was cut from the bulk crystal, with 3 trilayers, of which the lowest is held. Water was partly split on it, at places that were sought with the learned potential PET-MAD and ranked in r²SCAN+rVV10. Its back has the same ending, which is held too. The cell has r²SCAN+rVV10's own lattice constants. For this record DFT relaxed all but the 54 held atoms of the slab's 144 (Hf₃₆H₂₄O₈₄), in a periodic cell of 11.87 by 12.09 Å at 114° (1.31 nm²) that is 30 Å high.", "dft": "Plane-wave PAW DFT in our DFT code, with a cutoff of 540 eV (around which the plane waves fade out), the Γ point alone, Gaussian smearing of 0.01 eV and a dipole correction. Each gas is one molecule in a box, at the same cutoff. Structures were converged on r²SCAN+rVV10's own forces, to 0.03 eV/Å unless a doubt says otherwise, by our optimiser, in which a learned potential only chooses the next point. Each energy is then a single point with a search for lower electronic states, magnetic ones included. The values in HSE06-D3(BJ), rev-vdW-DF2, RPBE and ωB97M-V are such single points on r²SCAN+rVV10's structures, and not those methods' own minima or saddles. RPBE has no dispersion term, so can put a state that dispersion binds, as it does a large adsorbed molecule, far too high.", "search": "Paths were searched with the potential PET-MAD (PET-MAD-S 1.6, learned from r²SCAN without spin), with D3(BJ) added. From 30 choices of reacting atoms it relaxed 224 poses with the bonds half made, tried to climb from 32 of them to saddles, and drove the bonds from 20 other starts, and found 45 paths, repeats included. The choices were of these sorts: at an OH₂ bonded to one Hf, with that group's own hydrogen; at an OH bonded to one Hf, with that group's own hydrogen; at an OH bonded to two Hf, with that group's own hydrogen; at an OH₂ bonded to one Hf, with the proton of a neighbour, an OH bonded to one Hf; at an OH bonded to two Hf, with the proton of a neighbour, an OH bonded to one Hf; at an OH₂ bonded to one Hf, with the proton of a neighbour, an OH bonded to two Hf; at an OH bonded to one Hf, with the proton of a neighbour, an OH₂ bonded to one Hf; at an OH bonded to one Hf, with the proton of a neighbour, an OH bonded to two Hf; and 5 more. A second learned potential made 187 further searches for saddles and relaxed 200 poses of the adsorbed gas. The path that is given began as the second potential's proposal. 7 of the lowest paths were then tried in DFT. The record gives one that runs downhill from the gas if there is one, and otherwise the lowest, preferring those without side reactions. Each saddle has a negative curvature in DFT, and was followed down on both sides. A lower path, or another reaction altogether, may exist. Any barrier between the gas and the path's start wasn't searched for in DFT.", "zero_point_terms": "They are harmonic, from the vibrations of 18 atoms at and around the reacting bonds, with all the others held. Each is for r²SCAN+rVV10's own states, and needn't suit a method whose value is between others. None is given for a value whose free molecule isn't wholly among those atoms.", "warnings": "The optimiser's points go through the program's interface for dynamics, which can warn of a trajectory's energy whenever the search jumps to an unrelated structure. A real change of electronic state at a given structure shows against its single point, and is then listed as a doubt."}, "known_errors": ["This sort of step missed our check against measurements. Against 4 measured apparent activation energies, of silanes with silica's OH and of water with Al–CH₃, with zero-point terms added, r²SCAN+rVV10 was off by 0.27 eV on average (31% of their mean size), and too low in 2. On the same structures the error was 0.26 eV (30%) in HSE06-D3(BJ), 0.28 eV (33%) in rev-vdW-DF2, 0.48 eV (56%) in RPBE. Of 5 differences over 0.3 eV between those cases, r²SCAN+rVV10 had the right sign in 3, and was off by 0.45 eV (55%) on average. One reference was measured in supercritical CO₂, and one is our slope through two measured rates. No barrier of a metal precursor, or on a nitride, was checked. As a rough test of energies, one molecule's ligand exchanges in r²SCAN+rVV10 released this share of a whole cycle's measured heat, which includes the film's condensation: 72% for Al₂O₃.", "In 97 random steps of this kind, searched with one potential, a second search with twice the tries found a path more than 0.1 eV lower, or one with no barrier, in 16, where barriers averaged 0.9 eV. Three slower ones hadn't ended, and neither search can find a mechanism that wasn't among its routes.", "On our structures, mostly of non-metals, VASP's single points repeated 133 of r²SCAN+rVV10's barriers to 0.008 eV on average (1% of their mean size), and 159 reaction energies to 0.012 eV (1%). A finer k-mesh moved such values by under 0.01 eV on average (under 1%), and by 0.17 eV at most.", "Energies are electronic ones, extrapolated to no smearing, with no zero-point, thermal or entropy terms and no spin–orbit coupling. They hold for this slab and coverage, and the slab's size wasn't varied for this case."], "doubts": ["Some of these results are doubtful; see the notes after them."], "reacting_bonds": {"site_and_mechanism": "at an OH bonded to one Hf, with the proton of a neighbour, an OH₂ bonded to one Hf", "bonds_to_form": ["H140–C146", "Mg145–O130"], "bonds_to_break": ["O134–H140"], "bonds_free_to_break_or_stay": ["Mg145–C146", "Mg145–C147", "Mg145–C148", "Mg145–C149", "Mg145–C150"]}, "outcome": "One saddle was found on the path.", "values": [{"quantity": "barrier", "definition": "The energy of the saddle less that of the adsorbed complex. The path itself starts 0.05 eV above the latter, and no barrier between those two was calculated.", "eV": null, "withheld_because": ["In the adsorbed complex, Mg145–C146, Mg145–C149, Mg145–C150, Mg145–C156, Mg145–C157, Mg145–C159 and Mg145–C160 parted, so that isn't a state of the whole gas."]}, {"quantity": "saddle's energy from the gas", "definition": "The energy of the saddle less that of the reactants apart. It's negative where the saddle lies below the gas's level.", "eV": {"r²SCAN+rVV10": -0.91, "HSE06-D3(BJ)": -1.03, "rev-vdW-DF2": -0.74, "RPBE": 0.87, "ωB97M-V": -0.81}, "agreement": "The slab's 4 methods with dispersion agree on the sign, and span 0.29 eV, or 32% of r²SCAN+rVV10's value. RPBE, without dispersion, has the opposite sign to r²SCAN+rVV10."}, {"quantity": "reverse barrier", "definition": "The energy of the saddle less that of the path's end.", "eV": {"r²SCAN+rVV10": 0.77, "HSE06-D3(BJ)": 0.81, "rev-vdW-DF2": 0.76, "RPBE": 1.16, "ωB97M-V": 1.05}, "agreement": "The slab's 4 methods with dispersion span 0.29 eV, or 38% of r²SCAN+rVV10's value.", "zero_point_term_to_add_eV": {"r²SCAN+rVV10": -0.12}}, {"quantity": "largest rise", "definition": "Each method's own largest rise from one state to a later one, between the reactants and the products, among the states that it calculated. In r²SCAN+rVV10 it's from the adsorbed complex to the saddle.", "eV": null, "withheld_because": ["In the adsorbed complex, Mg145–C146, Mg145–C149, Mg145–C150, Mg145–C156, Mg145–C157, Mg145–C159 and Mg145–C160 parted, so that isn't a state of the whole gas."]}, {"quantity": "adsorption energy", "definition": "The energy of the adsorbed complex less that of the reactants apart. In that state a ligand has largely left its centre, so the gas isn't merely adsorbed. Only places near the reacting sites were searched.", "eV": null, "withheld_because": ["In the adsorbed complex, Mg145–C146, Mg145–C149, Mg145–C150, Mg145–C156, Mg145–C157, Mg145–C159 and Mg145–C160 parted, so that isn't a state of the whole gas."]}, {"quantity": "reaction energy", "definition": "The energy of the products apart less that of the reactants apart. It's negative where the step releases energy. The surface after was relaxed from this path's end, and may not be in its lowest form.", "eV": {"r²SCAN+rVV10": -1.44, "HSE06-D3(BJ)": -1.57, "rev-vdW-DF2": -1.3, "RPBE": -0.57, "ωB97M-V": -1.54}, "agreement": "The slab's 4 methods with dispersion agree on the sign, and span 0.27 eV, or 19% of r²SCAN+rVV10's value. RPBE, without dispersion, has the same sign as r²SCAN+rVV10."}, {"quantity": "reaction energy before anything leaves", "definition": "The energy of the path's end less that of the reactants apart.", "eV": {"r²SCAN+rVV10": -1.68, "HSE06-D3(BJ)": -1.84, "rev-vdW-DF2": -1.5, "RPBE": -0.29, "ωB97M-V": -1.86}, "agreement": "The slab's 4 methods with dispersion agree on the sign, and span 0.36 eV, or 21% of r²SCAN+rVV10's value. RPBE, without dispersion, has the same sign as r²SCAN+rVV10."}, {"quantity": "desorption energy of what leaves", "definition": "The energy of the products apart less that of the path's end. It includes the surface's relaxation afterwards, and no barrier to it was searched for.", "eV": {"r²SCAN+rVV10": 0.24, "HSE06-D3(BJ)": 0.28, "rev-vdW-DF2": 0.2, "RPBE": -0.27, "ωB97M-V": 0.32}, "agreement": "The slab's 4 methods with dispersion agree on the sign, and span 0.12 eV, or 50% of r²SCAN+rVV10's value. RPBE, without dispersion, has the opposite sign to r²SCAN+rVV10.", "zero_point_term_to_add_eV": {"r²SCAN+rVV10": -0.03}}], "rate_constants": {"about": "log₁₀ of rates in s⁻¹ over one saddle at one site, by harmonic transition-state theory. Each takes its method's energies, and r²SCAN+rVV10's quantum vibrations of the atoms that the zero-point terms cover, with those under 50 cm⁻¹ raised to that. The spread is that of the methods with dispersion. It isn't the whole error, since tunnelling, other paths, anharmonic motion and the other atoms' entropy are left out. None is given where a barrier is too low for the theory, or from a molecule that the method binds by under 3kT. They haven't been checked against measurements, and aren't rates of growth or etching.", "tables": [{"of": "Backwards from the path's end over the saddle. The molecule can desorb instead, so this doesn't rank gases by how readily they react.", "rates": [{"celsius": 100, "log10_per_second": {"r²SCAN+rVV10": 3.1, "HSE06-D3(BJ)": 2.6, "rev-vdW-DF2": 3.3, "RPBE": null, "ωB97M-V": -0.6}, "spread_in_decades": 3.9}, {"celsius": 200, "log10_per_second": {"r²SCAN+rVV10": 5.0, "HSE06-D3(BJ)": 4.6, "rev-vdW-DF2": 5.1, "RPBE": null, "ωB97M-V": 2.0}, "spread_in_decades": 3.1}, {"celsius": 300, "log10_per_second": {"r²SCAN+rVV10": 6.2, "HSE06-D3(BJ)": 5.8, "rev-vdW-DF2": 6.3, "RPBE": null, "ωB97M-V": 3.8}, "spread_in_decades": 2.5}, {"celsius": 400, "log10_per_second": {"r²SCAN+rVV10": 7.0, "HSE06-D3(BJ)": 6.8, "rev-vdW-DF2": null, "RPBE": null, "ωB97M-V": 5.0}}]}]}, "notes": ["A separate search over sites and conformers found no product of this equation alone that lies more than 0.05 eV below this path's."], "states": {"about": "All of these are r²SCAN+rVV10's, unless a key names another method. An atom's number is its place in the cell, and a bonded neighbour is any atom within about 1.3 times the sum of the covalent radii, which at a saddle can be a mere contact. Energies count from the surface before the step, with any arriving gas far away. An imaginary wavenumber is from DFT's curvature along a direction that the optimiser's model gave, so its size is a lower limit. Stiff vibrations are the harmonic ones above 1300 cm⁻¹, of the atoms around the reacting bonds alone. A slab's gap and edges are those of the whole thin slab at its k-points, surface states and underside included, so they aren't the material's own. Where a molecule has no bound empty level, its LUMO is a state of its box. The dipole is the whole cell's, and is positive where its positive end is on top.", "in_order": [{"state": "the surface before the step", "is": "a minimum", "lengths_Å": {"O134–H140": 0.97}, "stiff_vibrations_per_cm": [1668, 2909, 3742, 3829], "bonded_neighbours_Å": {"O130": "H142 0.96, Hf103 2.09", "O134": "H140 0.97, H138 1.01, Hf112 2.29", "H140": "O134 0.97"}, "bader_charges_e": {"O130": -1.27, "O134": -1.24, "H140": 0.6}, "gap_eV": {"r²SCAN+rVV10": 4.85, "HSE06-D3(BJ)": 5.89}, "band_edges_from_the_vacuum_eV": {"r²SCAN+rVV10": {"highest_filled": -6.57, "lowest_empty": -1.72}, "HSE06-D3(BJ)": {"highest_filled": -7.28, "lowest_empty": -1.39}}, "dipole_e_Å": 0.0}, {"state": "the arriving gas", "is": "a molecule of MgC₁₀H₁₀", "lengths_Å": {"Mg145–C146": 2.32, "Mg145–C147": 2.32, "Mg145–C148": 2.32, "Mg145–C149": 2.32, "Mg145–C150": 2.32}, "bonded_neighbours_Å": {"Mg145": "10 C at 2.32 to 2.32", "C146": "H151 1.08, C150 1.42, C147 1.42, Mg145 2.32", "C147": "H152 1.08, C148 1.42, C146 1.42, Mg145 2.32", "C148": "H153 1.08, C149 1.42, C147 1.42, Mg145 2.32", "C149": "H154 1.08, C150 1.42, C148 1.42, Mg145 2.32", "C150": "H155 1.08, C149 1.42, C146 1.42, Mg145 2.32"}, "bader_charges_e": {"Mg145": 1.71, "C146": -0.2, "C147": -0.2, "C148": -0.2, "C149": -0.2, "C150": -0.2}, "homo_lumo_gap_eV": {"r²SCAN+rVV10": 5.27, "HSE06-D3(BJ)": 5.42}}, {"state": "the adsorbed complex", "is": "a minimum off the path, which may lie at another site", "lengths_Å": {"Mg145–C146": 2.9, "Mg145–C147": 2.29, "Mg145–C148": 2.53, "Mg145–C149": 3.18, "Mg145–C150": 3.37, "Mg145–O133": 2.01, "Mg145–O124": 2.07}, "bonded_neighbours_Å": {"O124": "H128 0.98, Mg145 2.07, Hf100 2.17, Hf116 2.27", "O133": "H139 0.96, Mg145 2.01, Hf114 2.21", "Mg145": "O133 2.01, O124 2.07, O106 2.55, C147 2.29, C158 2.30, C148 2.53", "C146": "H151 1.08, C150 1.40, C147 1.42", "C147": "H152 1.09, C146 1.42, C148 1.44, Mg145 2.29", "C148": "H153 1.08, C149 1.40, C147 1.44, Mg145 2.53", "C149": "H154 1.08, C148 1.40, C150 1.41", "C150": "H155 1.08, C146 1.40, C149 1.41"}, "bader_charges_e": {"O124": -1.38, "O133": -1.36, "Mg145": 1.73, "C146": -0.11, "C147": -0.33, "C148": -0.21, "C149": -0.06, "C150": -0.07, "sum over the atoms from the gas": 0.2}, "gap_eV": {"r²SCAN+rVV10": 2.7, "HSE06-D3(BJ)": 3.41}, "dipole_e_Å": -0.59, "other_bonds_since_the_reactants": "O106–Mg145, Hf116–C159, O124–Mg145, O132–H136 and O133–Mg145 formed, and O133–H136, Mg145–C156, Mg145–C157, Mg145–C159 and Mg145–C160 parted"}, {"state": "the path's start", "is": "a minimum", "energy_eV": -1.26, "lengths_Å": {"H140–C146": 2.75, "Mg145–O130": 1.98, "O134–H140": 0.97, "Mg145–C146": 2.41, "Mg145–C147": 2.43, "Mg145–C148": 2.41, "Mg145–C149": 2.38, "Mg145–C150": 2.39}, "other_bonds_since_the_reactants": "Hf115–C160 and O134–Mg145 formed, and Mg145–C156, Mg145–C158, Mg145–C159 and Mg145–C160 parted"}, {"state": "the saddle", "is": "a saddle", "energy_eV": -0.91, "lengths_Å": {"H140–C146": 1.44, "Mg145–O130": 1.96, "O134–H140": 1.22, "Mg145–C146": 3.14, "Mg145–C147": 2.62, "Mg145–C148": 2.38, "Mg145–C149": 2.9, "Mg145–C150": 3.32}, "angles_deg": {"O134–H140–C146": 166, "Mg145–C146–H140": 46, "C146–Mg145–O130": 118, "C147–Mg145–O130": 97, "C148–Mg145–O130": 106, "C149–Mg145–O130": 136, "C150–Mg145–O130": 141}, "imaginary_wavenumber_per_cm": 944, "bonded_neighbours_Å": {"O130": "H142 0.96, Mg145 1.96, Hf103 2.18", "O134": "H138 0.98, H140 1.22, Mg145 2.02, Hf112 2.30", "H140": "O134 1.22", "Mg145": "O130 1.96, O134 2.02, C157 2.32, C148 2.38, C156 2.53, C147 2.62", "C146": "H151 1.08, C147 1.43, C150 1.44", "C147": "H152 1.08, C148 1.40, C146 1.43, Mg145 2.62", "C148": "H153 1.09, C147 1.40, C149 1.43, Mg145 2.38", "C149": "H154 1.08, C150 1.38, C148 1.43", "C150": "H155 1.08, C149 1.38, C146 1.44"}, "bader_charges_e": {"O130": -1.38, "O134": -1.31, "H140": 0.47, "Mg145": 1.73, "C146": -0.2, "C147": -0.12, "C148": -0.27, "C149": -0.08, "C150": -0.06}, "gap_eV": {"r²SCAN+rVV10": 3.55, "HSE06-D3(BJ)": 4.29}, "dipole_e_Å": -0.14, "other_bonds_since_the_reactants": "Hf115–C160 and O134–Mg145 formed, and Mg145–C158, Mg145–C159 and Mg145–C160 parted"}, {"state": "the path's end", "is": "a minimum", "energy_eV": -1.68, "lengths_Å": {"H140–C146": 1.1, "Mg145–O130": 1.97, "O134–H140": 2.68, "Mg145–C146": 3.57, "Mg145–C147": 2.77, "Mg145–C148": 2.79, "Mg145–C149": 3.58, "Mg145–C150": 3.97}, "bonded_neighbours_Å": {"O130": "H142 0.96, Mg145 1.97, Hf103 2.16", "O134": "H138 0.97, Mg145 1.95, Hf112 2.14", "H140": "C146 1.10", "Mg145": "O134 1.95, O130 1.97, C157 2.33, C156 2.42, C158 2.43, C160 2.55, C159 2.57", "C146": "H140 1.10, H151 1.10, C147 1.49, C150 1.49", "C147": "H152 1.08, C148 1.35, C146 1.49", "C148": "H153 1.08, C147 1.35, C149 1.46", "C149": "H154 1.08, C150 1.35, C148 1.46", "C150": "H155 1.08, C149 1.35, C146 1.49"}, "bader_charges_e": {"O130": -1.36, "O134": -1.35, "H140": 0.06, "Mg145": 1.74, "C146": 0.02, "C147": -0.09, "C148": -0.12, "C149": -0.03, "C150": -0.04}, "gap_eV": {"r²SCAN+rVV10": 3.65, "HSE06-D3(BJ)": 4.48}, "dipole_e_Å": 0.09, "other_bonds_since_the_reactants": "O134–Mg145 formed"}, {"state": "the surface after the step", "is": "a minimum", "lengths_Å": {"Mg145–O130": 1.96}, "stiff_vibrations_per_cm": [3814, 3875], "bonded_neighbours_Å": {"O130": "H142 0.96, Mg145 1.96, Hf103 2.13", "O134": "H138 0.96, Mg145 1.94, Hf112 2.11", "Mg145": "O134 1.94, O130 1.96, O109 2.17, C157 2.40, C156 2.40, C160 2.44, C158 2.44, C159 2.48"}, "bader_charges_e": {"O130": -1.36, "O134": -1.35, "Mg145": 1.75}, "gap_eV": {"r²SCAN+rVV10": 3.78, "HSE06-D3(BJ)": 4.54}, "band_edges_from_the_vacuum_eV": {"r²SCAN+rVV10": {"highest_filled": -5.71, "lowest_empty": -1.92}, "HSE06-D3(BJ)": {"highest_filled": -6.14, "lowest_empty": -1.6}}, "dipole_e_Å": -0.16, "other_bonds_since_the_reactants": "O109–Mg145 and O134–Mg145 formed"}, {"state": "the leaving gas", "is": "a molecule of C₅H₆", "lengths_Å": {"H140–C146": 1.1}, "bonded_neighbours_Å": {"H140": "C146 1.10", "C146": "H151 1.10, H140 1.10, C150 1.50, C147 1.50", "C147": "H152 1.08, C148 1.35, C146 1.50", "C148": "H153 1.08, C147 1.35, C149 1.46", "C149": "H154 1.08, C150 1.35, C148 1.46", "C150": "H155 1.08, C149 1.35, C146 1.50"}, "bader_charges_e": {"H140": 0.03, "C146": 0.02, "C147": -0.05, "C148": -0.04, "C149": -0.04, "C150": -0.05}, "homo_lumo_gap_eV": {"r²SCAN+rVV10": 4.15, "HSE06-D3(BJ)": 5.0}}]}, "structures": {"about": "Positions in Å of the reacting groups and the atoms that hold them, with the vacuum along +z. The slab is periodic in its plane, so two bonded atoms may be printed a cell apart. The minima and saddles are r²SCAN+rVV10's.", "the path's start": "Hf103 1.99 5.63 14.81; Hf112 -1.12 6.91 14.92; Hf115 -1.27 3.52 15.21; O130 1.82 5.15 16.90; O134 -0.78 6.85 17.29; H138 -1.51 6.36 17.78; H140 -0.84 7.80 17.51; H142 2.74 5.06 17.17; Mg145 0.91 6.10 18.38; C146 1.29 8.35 19.16; C147 2.48 7.94 18.53; C148 3.02 6.86 19.27; C149 2.15 6.59 20.36; C150 1.08 7.52 20.29; H151 0.67 9.18 18.86; H152 2.93 8.40 17.66; H153 3.95 6.34 19.07; H154 2.29 5.84 21.12; H155 0.26 7.59 20.99; C156 -0.55 3.71 18.75; C157 -0.74 4.78 19.63; C158 -2.05 5.32 19.38; C159 -2.63 4.57 18.36; C160 -1.70 3.58 17.94; H161 0.30 3.04 18.76; H162 -0.13 5.02 20.49; H163 -2.52 6.12 19.93; H164 -3.62 4.73 17.95; H165 -1.95 2.67 17.39", "the saddle": "Hf103 1.99 5.63 14.82; Hf112 -1.13 6.93 14.99; Hf115 -1.28 3.51 15.19; O130 1.84 5.21 16.95; O134 -0.95 6.84 17.28; H138 -1.77 6.46 17.64; H140 -0.62 7.84 17.92; H142 2.75 5.12 17.24; Mg145 0.45 5.74 18.23; C146 0.03 8.80 18.77; C147 1.31 8.18 18.64; C148 1.47 7.30 19.72; C149 0.33 7.44 20.58; C150 -0.52 8.36 20.03; H151 -0.25 9.71 18.26; H152 2.01 8.37 17.84; H153 2.37 6.73 19.94; H154 0.17 6.89 21.50; H155 -1.48 8.67 20.43; C156 -0.50 3.46 18.77; C157 -0.69 4.44 19.77; C158 -1.98 5.01 19.59; C159 -2.59 4.38 18.51; C160 -1.68 3.43 17.98; H161 0.33 2.77 18.71; H162 -0.03 4.61 20.61; H163 -2.41 5.80 20.20; H164 -3.58 4.59 18.13; H165 -1.94 2.60 17.33", "the path's end": "Hf103 1.98 5.64 14.80; Hf112 -1.13 6.94 15.07; Hf115 -1.27 3.50 15.13; O130 1.81 5.25 16.92; O134 -0.89 6.90 17.19; H138 -1.74 6.64 17.56; H140 -0.21 9.03 18.67; H142 2.71 5.13 17.25; Mg145 0.30 5.67 18.12; C146 0.76 9.05 19.19; C147 1.68 8.01 18.65; C148 2.06 7.19 19.66; C149 1.42 7.63 20.90; C150 0.66 8.71 20.64; H151 1.16 10.06 19.02; H152 2.01 7.99 17.62; H153 2.76 6.37 19.59; H154 1.55 7.15 21.86; H155 0.06 9.26 21.35; C156 0.01 3.47 19.08; C157 0.15 4.45 20.10; C158 -1.03 5.24 20.11; C159 -1.89 4.75 19.10; C160 -1.24 3.67 18.46; H161 0.73 2.69 18.86; H162 0.98 4.53 20.79; H163 -1.23 6.07 20.77; H164 -2.87 5.13 18.86; H165 -1.69 3.01 17.73"}, "notes_on_the_results": {"doubts": ["By the adsorbed complex, O133–H136 parted too. The equation doesn't show that, and the energies include it.", "The path starts where Mg145–C158, Mg145–C159 and Mg145–C160 parted already. No path up to there was converged, so a higher saddle may come first."]}, "run_times": ["search for the step's paths with the learned potential PET-MAD and D3(BJ) (165 atoms): 11,120 s on 16 vCPUs (AMD EPYC).", "first guesses at the step's saddles with the learned potential PET-MAD and D3(BJ) (165 atoms): 747 s on 16 vCPUs (AMD EPYC).", "searches for saddles and their ends with a learned potential, and not DFT, 3 runs (165 atoms): 48 to 237 s each on one shared H100.", "turning groups about their bonds, with no energies: 2 s on 4 vCPUs (AMD EPYC).", "relaxations with a learned potential, and not DFT, 2 runs (154 to 165 atoms): 57 to 74 s each on one shared H100.", "checks of the proposed structures with the learned potential PET-MAD and D3(BJ), 2 runs (165 atoms): 83 to 1,079 s each on 8 vCPUs (AMD EPYC, Intel Xeon).", "r²SCAN+rVV10 relaxation in our DFT code, with the learned potential PET-MAD choosing the steps, 11 runs (144 to 165 atoms): 80 to 415 s each on 16 vCPUs (AMD EPYC, Intel Xeon).", "r²SCAN+rVV10 single point in our DFT code, with a search for lower electronic states, 14 runs (144 to 165 atoms): 119 to 702 s each on 16 vCPUs (AMD EPYC, AMD EPYC 9755, Intel Xeon, Intel Xeon 6975P-C).", "r²SCAN+rVV10 relaxation of a molecule in our DFT code, with the learned potential PET-MAD choosing the steps, 3 runs (11 to 21 atoms): 20 to 42 s each on 8 vCPUs (AMD EPYC).", "r²SCAN+rVV10 single point of a molecule in our DFT code, with a search for lower electronic states, 3 runs (11 to 21 atoms): 49 to 75 s each on 8 vCPUs (AMD EPYC).", "r²SCAN+rVV10 search for saddles and their ends in our DFT code, with the learned potential PET-MAD choosing the steps, 3 runs (165 atoms): 1,652 to 6,215 s each on 16 vCPUs (AMD EPYC, Intel Xeon).", "search for the lowest product with the learned potential PET-MAD and D3(BJ) (165 atoms): 546 s on 16 vCPUs (Intel Xeon).", "rev-vdW-DF2 single point of a molecule in our DFT code, with a search for lower electronic states, 2 runs (11 to 21 atoms): 24 to 27 s each on 8 vCPUs (AMD EPYC, AMD EPYC 9755).", "RPBE single point of a molecule in our DFT code, with a search for lower electronic states, 2 runs (11 to 21 atoms): 14 to 15 s each on 8 vCPUs (AMD EPYC, AMD EPYC 9755).", "HSE06-D3(BJ) single point of a molecule in our DFT code, with a search for lower electronic states (21 atoms): 9 s on one H200.", "ωB97M-V single point of a molecule in our DFT code, with a search for lower electronic states (21 atoms): 16 s on one H200.", "HSE06-D3(BJ) single point of a molecule in our DFT code, with a search for lower electronic states (11 atoms): 32 s on 8 vCPUs (AMD EPYC 9755).", "ωB97M-V single point of a molecule in our DFT code, with a search for lower electronic states (11 atoms): 123 s on 8 vCPUs (AMD EPYC 9755).", "rev-vdW-DF2 single point in our DFT code, with a search for lower electronic states (144 atoms): 75 s on 16 vCPUs (Intel Xeon).", "RPBE single point in our DFT code, with a search for lower electronic states (144 atoms): 157 s on 16 vCPUs (Intel Xeon).", "HSE06-D3(BJ) single point in our DFT code, with a search for lower electronic states (144 atoms): 21 s on one H100.", "ωB97M-V single point in our DFT code, with a search for lower electronic states (144 atoms): 58 s on one H100.", "rev-vdW-DF2 single points on 4 structures in our DFT code, with a search for lower electronic states (165 atoms): 552 s on 16 vCPUs (AMD EPYC 9755).", "RPBE single points on 4 structures in our DFT code, with a search for lower electronic states (165 atoms): 347 s on 16 vCPUs (Intel Xeon 6975P-C).", "HSE06-D3(BJ) single points on 4 structures in our DFT code, with a search for lower electronic states (165 atoms): 92 s on one H100.", "ωB97M-V single points on 4 structures in our DFT code, with a search for lower electronic states (165 atoms): 217 s on one H100.", "r²SCAN+rVV10 force constants by finite differences in our DFT code, 5 runs (144 to 165 atoms): 491 to 1,769 s each on 16 vCPUs (AMD EPYC).", "r²SCAN+rVV10 force constants by finite differences in our DFT code, 2 runs (11 to 21 atoms): 345 to 360 s each on 8 vCPUs (AMD EPYC, AMD EPYC 9755)."]}